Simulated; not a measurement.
{"formula": "Ca4ZnO5", "space_group": "I4", "property": "electronic permittivity and Born charges", "method": {"name": "HSE06 perturbation theory, with the ions held, on the structure from r²SCAN", "program": "dft", "known_error": "In our tests of HSE06 on 19 crystals without moments, the electronic permittivity was typically 2% from the measured one, and at worst 35% too low."}, "notes": ["The indices and the reflectance, at normal incidence, hold well below the gap and above the vibrations, and the polarisability is by Clausius and Mossotti's relation. A single permittivity is a mean over directions, and the single index and the reflectance follow from the mean electronic permittivity. The principal indices are listed lowest first, and the birefringence is their spread.", "Tensors have x along a and y in the plane of a and b, and a Born tensor is that of the atom at its site's listed position, with a row for each direction of the field. An element's sites are numbered in the structure's order.", "The structure's stability wasn't tested in HSE06.", "The remaining notes are on the crystal's structure and ground state.", "The gap in r²SCAN is typically 20 to 30% too narrow, by our tests."], "structure": {"cell": {"a": 7.385, "c": 4.776}, "sites": [["Ca", "8c", 0.1011, 0.2965, 0], ["Zn", "2a", 0, 0, 0.4659], ["O", "2a", 0, 0, 0.0358], ["O", "8c", 0.0942, 0.2891, 0.5036]], "relaxed_in": "r²SCAN", "starting_structure": "a calculated one from the Alexandria database"}, "values": {"electronic_permittivity": 3.56, "refractive_index": 1.89, "principal_refractive_indices": [1.879, 1.892, 1.892], "birefringence": 0.012, "reflectance_below_the_gap": 0.094, "electronic_polarisability_Å3_per_formula_unit": 14.3, "electronic_permittivity_tensor": [[3.58, 0, 0], [0, 3.58, 0], [0, 0, 3.53]], "born_charges_e": [{"site": "Ca", "mean": 2.32, "tensor": [[2.39, 0.07, -0.02], [0.06, 2.29, -0.04], [-0.02, -0.06, 2.29]]}, {"site": "Zn", "mean": 2.34, "tensor": [[2.38, -0.01, 0], [0.01, 2.38, 0], [0, 0, 2.24]]}, {"site": "O1", "mean": -2.33, "tensor": [[-2.29, 0, 0], [0, -2.29, 0], [0, 0, -2.42]]}, {"site": "O2", "mean": -2.32, "tensor": [[-2.34, -0.03, -0.02], [-0.03, -2.39, -0.04], [-0.02, -0.06, -2.24]]}]}, "ground_state": {"method": "r²SCAN", "program": "dft", "energy_above_hull_meV_per_atom": 61, "magnetic_order": "none"}, "run_times": {"this_property": ["HSE06 single point (10 atoms, 3×3×3 k-mesh): 11 s on 16 vCPUs (AMD EPYC).", "HSE06 DFPT permittivity and Born charges with their ground state (10 atoms, 3×3×3 k-mesh, 4×4×4 k-mesh for the field's response in a reduced basis, 6×6×6 k-mesh for the sum of the electric susceptibility, 3×3×3 k-mesh for the exact exchange in that response): 8.1 min on 16 vCPUs (AMD EPYC).", "Together these used 2.2 vCPU-hours."]}}